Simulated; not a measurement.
{"formula": "LiSbF6", "space_group": "R-3", "property": "point defect", "of": {"defect": "Mg on Li's site"}, "method": {"name": "r²SCAN supercell at one k-point, searched from several starting structures in PBEsol, corrected for its size, and set against HSE06's band edges", "program": "VASP 6.6.1, with our DFT code for the band edges and the permittivity, and pydefect 0.10.1 for the correction"}, "notes": ["Charges from +1 to −3 were calculated, in a supercell of 64 atoms whose images lie 10.2 Å apart. There, at one mean-value k-point, away from Γ, VASP relaxed 20 defect structures with PBEsol, and then, with r²SCAN, the best at each charge that the defect held. A relaxation stops, often at its first step in the second functional, once it is predicted to gain under 4 meV more in the first or 8 meV in the second, and that gain is counted. One that runs out of steps may have up to 50 meV left. The size correction (after Kumagai and Oba) uses a static permittivity of 4.7 to 5.2 by axis.", "Only the nearest neighbours are listed, so longer bonds may be left out.", "The remaining notes are on the crystal's structure and ground state.", "The gap of a halide in r²SCAN is typically 25 to 35% too narrow, by our tests."], "caution": "Some of these results are doubtful; see the notes after them.", "values": {"stable_charges": null, "transition_levels": null, "formation_energy_with_fermi_level_at_valence_band_top_eV": null, "formation_energy_with_fermi_level_in_mid_gap_eV": null}, "structure": {"cell": {"a": 5.09, "c": 13.609}, "sites": [["Li", "3a", 0, 0, 0], ["Sb", "3b", 0, 0, 0.5], ["F", "18f", 0.0113, 0.3856, 0.2471]], "relaxed_in": "r²SCAN", "starting_structure": "a calculated one from the Materials Project"}, "ground_state": {"method": "r²SCAN", "program": "our DFT code", "energy_above_hull_meV_per_atom": 0, "magnetic_order": "none"}, "notes_on_the_results": {"notes": ["The band edges are HSE06's, by our DFT code, 7.8 eV apart. Aligned by the mean electrostatic potential, HSE06's valence-band top lies 1.16 eV below r²SCAN's, and its conduction-band bottom 0.48 eV above r²SCAN's, whose gap is 6.12 eV with the supercell's settings. These values leave out spin–orbit coupling, which hardly changes the ground state's gap. Unless it is said below, a deep level stays put while those edges move, so its depth changes by that edge's shift.", "The defect's levels aren't settled, since at a charge of −3 the whole cell rearranged. Started from the same rearrangement, the perfect supercell gains nothing that matters in PBEsol, so the rearrangement is the defect's own, and reaches too far for this cell.", "The study goes on without counting those runs of the defect, so none of the numbers below is settled. As the Fermi level rises through the gap, the defect's charge goes from +1 to 0. (+1/0) lies 5.41 eV above the valence-band top and 2.36 eV below the conduction-band bottom: its electron traps itself on a single Sb (one with 6 F neighbours). That comes from the closed shell's own orbital, counted from the band edge, which avoids the self-interaction that spreads such a carrier. This level moves with that edge, so HSE06's shift is no part of its depth. In our tests an electron that spreads this far over its neighbours came out up to 1 eV deeper than in HSE06, where that charge often wasn't stable. A missing state could only deepen the donor level.", "At a charge of +1, it has 6 F at 1.99 Å, where Li had 6 F at 2.01 Å. At a charge of 0 the defect has the trapped electron. 37% of its orbital is on one Sb, with 60% in all on six F nearby. The Sb's 6 bonds to F, of 1.89 to 1.94 Å, lengthen by between 0.10 and 0.18 Å.", "Formation energy, not settled: −1.08 eV with the Fermi level in mid-gap (−4.96 eV at the valence-band top and 0.44 eV at the conduction-band bottom), under the conditions of growth that favour the defect most, with chemical potentials, counted from the elements at 0 K, of −6.58 eV for Mg and −4.59 eV for Li, in equilibrium with solid MgF₂ from the Materials Project, solid Sb₂F₇ from the Materials Project and solid MgSb₂F₁₂ (structure by analogy). Where the energy is below zero, the defect would form until it had moved the Fermi level.", "At a charge of 0 the defect can capture a hole from the valence-band top, which frees 5.41 eV. Its luminescence isn't settled, since its levels aren't, so these numbers are only for information. The atoms then move, by 1.9 amu^½ Å in mass-weighted distance, and give 1.94 eV to phonons, so the emission peaks at 3.47 eV. Of that relaxation, 0.51 eV is the correction for the cell's size, mostly for the ions' polarisation beyond it. The motion and its forces are only those within the cell. By the forces that set off that motion, the phonons' mean energy is 66 meV, and so the Huang–Rhys factor is 29. That makes the band 0.84 eV wide at half its height in the cold, and 0.91 eV at 300 K. The two states' parabolas cross 1.6 eV up, which is the classical barrier to capture without light. Any error in HSE06's gap passes into these energies.", "At a charge of −3 at least one starting structure didn't settle, or rearranged the whole cell, and is left out. At a charge of −1 the extra electrons spread widely from each of the search's usual starting structures that settled in PBEsol, whose conduction band lies too low. So three distorted starting structures were relaxed again at a k-point where that band lies 0.25 eV higher. The lowest structure that kept those electrons localised was relaxed in r²SCAN at the usual k-point, and kept them there too.", "These further numbers aren't settled. Another state at a charge of −3 isn't counted, since the whole cell rearranged. If it is counted, then by r²SCAN's own states, at +1, 0, −1, −2 and −3, without the trapped one, (−1/−3) lies 0.43 eV below the conduction-band bottom.", "The remaining notes are on the crystal's structure and ground state.", "Learned potentials relaxed some other structures of this formula and put them higher, and DFT didn't calculate them, so one may still be lower."], "on_the_method": {"known_error": "Twenty donors' levels were 0.15 eV from measured ones on average, but the seven deeper than 0.1 eV were 0.4 off and the worst 1.4; formation energies were 0.5 eV off for Schottky and Frenkel pairs, nearly all in halides, and a like calculation of neutral oxygen vacancies was 0.8 eV off."}}, "run_times": {"this_property": ["Our DFT code, r²SCAN single point (8 atoms, 98 k-points): 5 s on 4 vCPUs (AMD EPYC).", "Our DFT code, HSE06 single point with band energies (8 atoms, 4×4×4 k-mesh, bands at 1 k-point): 11 s on 16 vCPUs (AMD EPYC).", "Our DFT code, r²SCAN single point with band energies (8 atoms, 6×6×6 k-mesh, bands at 4 k-points): 4 s on 4 vCPUs (AMD EPYC).", "Our DFT code, r²SCAN DFPT Γ-point phonons, permittivity and Born charges with their ground state (8 atoms, 98 k-points, further k-points of its own for the field's response): 11 s on 16 vCPUs (AMD EPYC).", "pydefect, finite-size charge corrections, 28 runs: 2 to 3 s each on 4 vCPUs (AMD EPYC), summing to 67 s.", "Its runs, timed or not, include those on the perfect crystal, and any on an element, but not those behind its hull of competing phases."]}}